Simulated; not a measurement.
{"formula": "CaFe6Ga6", "space_group": "Immm", "property": "plasma frequency and Fermi velocity", "method": {"name": "r²SCAN", "program": "The DFT code and BoltzTraP2 26.3.1", "known_error": "In our tests on 28 metals, its plasma frequencies missed the measured ones by 13% in the median and were mostly too high, most of all in the magnets Fe and FeSn, at 1.7 and 2.6 times the measured."}, "notes": ["BoltzTraP2 interpolated the bands from 1664 irreducible k-points. The sums over the Fermi surface are at 300 K, without spin–orbit coupling. The plasma frequency is Drude's, unscreened. All electrons are taken to have one mean free path λ, which isn't calculated. Correlations that make electrons heavier are left out.", "These are the figures of the magnetic order that is given, and can change much with that order.", "The remaining notes are on the crystal's structure and ground state.", "r²SCAN puts the magnetic metals Cr, Fe and Co too low in energy beside many of their compounds, so one that has been made can seem unstable, most of all where that element is among its competing phases.", "r²SCAN can give a metal moments that are too large, or that the real one lacks, and can choose the wrong order."], "caution": "The crystal's structure or ground state is in some doubt; see the notes after the results.", "values": {"plasma_frequency_eV": 2.85, "rms_fermi_velocity_1e5_m_per_s": 2.83, "resistivity_times_mean_free_path_1e-16_ohm_m2": 18.8, "lowest_plasma_frequency_eV": 2.68, "highest_plasma_frequency_eV": 3.15, "resistivity_times_mean_free_path_along_best_axis_1e-16_ohm_m2": 16.3, "resistivity_times_mean_free_path_along_worst_axis_1e-16_ohm_m2": 20.6}, "structure": {"cell": {"a": 5.047, "b": 8.564, "c": 8.669}, "sites": [["Ca", "2a", 0, 0, 0], ["Fe", "4h", 0, 0.2532, 0.5], ["Fe", "8k", 0.25, 0.25, 0.25], ["Ga", "4g", 0, 0.3265, 0], ["Ga", "4i", 0, 0, 0.3432], ["Ga", "4j", 0.5, 0, 0.1833]], "relaxed_in": "r²SCAN", "starting_structure": "a calculated one from the Alexandria database"}, "ground_state": {"method": "r²SCAN", "program": "dft", "energy_above_hull_meV_per_atom": 43, "magnetic_order": "antiferromagnetic", "kind_of_order_is_decided_in_this_method": false}, "notes_on_the_results": {"notes": ["The plasma frequency is 3.15 eV along b, 2.69 along c and 2.68 along a, with a root mean square of 2.85. On their own k-mesh, these sums have 0.56 states per eV and atom at the Fermi level.", "The resistivity times λ is 16.3 × 10⁻¹⁶ Ω m² along b, 20.2 along a and 20.6 along c, with a harmonic mean of 18.8.", "The remaining notes are on the crystal's structure and ground state.", "The magnetic order is undecided, since the lowest states are too close to rank with confidence."]}, "run_times": {"this_property": ["r²SCAN single point with band energies, 14 runs (26 atoms, 250 k-points, spin-polarised): from 52 s (bands at 48 k-points) to 4.1 min (bands at 320 k-points) on 16 vCPUs (AMD EPYC), summing to 44 min.", "BoltzTraP2, band interpolation and Boltzmann transport, 5 runs (26 atoms, 22 bands): from 4 s (116 irreducible k-points) to 20 s (1,664 irreducible k-points) on 4 vCPUs (AMD EPYC), summing to 41 s.", "Together these used 12 vCPU-hours."]}}